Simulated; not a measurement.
{"formula": "Cs2PbTa6Cl18", "space_group": "R-3", "property": "relaxed structure and formation energy", "method": {"name": "r²SCAN", "program": "our DFT code", "known_error": "On oxides and halides in our tests, it missed measured formation enthalpies by 0.07 eV per atom and volumes by 1% on average. Its competing phases and elements may have used one too. Put on one zero, their energies agreed within 0.13 meV per atom in nine of ten, but about one magnetic run in fifty ended in another state."}, "notes": ["A learned potential took the relaxation's first steps, and DFT finished it. No distortion of lower symmetry was looked for, except any that an order of spins or orbitals brings, so the crystal may be unstable against one.", "The values with spin–orbit coupling rest on a further run, with no atom moved. All the others leave it out. In our tests on six compounds, our DFT code and VASP differed by 0.01 eV per atom on average in the coupling's effect on the formation energy.", "The hull is built from a list of measured and predicted phases of these elements, in the same method. Most of those were relaxed by a learned potential and then loosely by DFT, which in a few left the potential's cell as it was.", "In our tests the cohesive energies of 22 transition metals missed by 0.4 eV per atom on average, and a compound carries its elements' errors in proportion.", "Without spin–orbit coupling, which lowers free atoms of Tl, Pb, Bi and Po, the cohesive energy is too high.", "A label such as Cl1 counts that element's sites, in the structure's order.", "The formation energy is relative to bcc Cs, fcc Pb, bcc Ta and Cl₂ molecules.", "Our list of phases has no other structure of this formula, so none was compared.", "Without spin–orbit coupling, the gap in r²SCAN of a compound of Pb, Bi or Po can be far wider than the real one, as it is in PbTe and Bi₂Te₃.", "With spin–orbit coupling a gap in r²SCAN is usually too narrow, so it needn't be nearer the real one than the gap without."], "values": {"formation_energy_eV_per_atom": -1.662, "energy_above_hull_meV_per_atom": 0, "cohesive_energy_eV_per_atom": 4.45, "band_gap_eV": 1.54, "gap_is_direct": false, "least_direct_gap_eV": 1.58, "density_g_per_cm3": 5.23, "volume_Å3_per_atom": 25.85, "magnetic_order": "none", "formation_energy_with_spin_orbit_eV_per_atom": -1.646, "band_gap_with_spin_orbit_eV": 1.36, "least_direct_gap_with_spin_orbit_eV": 1.44, "dimensions_of_bonding": 3, "is_polar": false, "nearest_neighbours_Å": {"Ta–Cl": 2.46, "Pb–Cl": 2.92, "Cs–Cl": 3.55}, "neighbours": {"Cs": "12 Cl at 3.55 to 3.72 Å [CsCl₁₂ anticuboctahedron]", "Pb": "6 Cl at 2.92 Å [PbCl₆ octahedron]", "Ta": "5 Cl at 2.46 to 2.62 Å and 4 Ta (2 at 2.88 and 2 at 2.89 Å)", "Cl1": "1 Ta at 2.62 Å, 1 Pb at 2.92 Å (Ta–Cl–Pb 136°) and 1 Cs at 3.55 Å", "Cl2": "2 Ta at 2.47 and 2.48 Å (71° apart) and 2 Cs at 3.68 and 3.72 Å", "Cl3": "2 Ta at 2.46 Å (72° apart) and 1 Cs at 3.66 Å"}, "lowest_mixture_of_other_formulas": [{"formula": "CsPbTa6Cl18", "space_group": "P-31c", "share_of_atoms": 0.642, "formation_energy_eV_per_atom": -1.608, "structure_is_from": "the Materials Project"}, {"formula": "Cs2Ta3Cl9", "space_group": "C2/m", "share_of_atoms": 0.346, "formation_energy_eV_per_atom": -1.775, "structure_is_by_analogy": true}, {"formula": "Pb", "share_of_atoms": 0.012}], "energy_above_that_mixture_meV_per_atom": -16}, "measured": ["Measured at an unlisted temperature: a = 9.447 Å and c = 26.180 Å (Cordier et al., Journal of Solid State Chemistry 147, 350, 1999; COD 1520987). The relaxed volume is 3.5% larger. In the measured cell, the relaxed fractional coordinates put every atom within 0.05 Å of its measured place.", "Measured: volume 24.98 Å³/atom (diffraction)."], "structure": {"cell": {"a": 9.58, "c": 26.344}, "sites": [["Cs", "6c", 0, 0, 0.276], ["Pb", "3a", 0, 0, 0], ["Ta", "18f", 0.036, 0.1891, 0.5446], ["Cl", "18f", 0.0196, 0.2578, 0.936], ["Cl", "18f", 0.0426, 0.2263, 0.3932], ["Cl", "18f", 0.0637, 0.259, 0.1661]], "relaxed_in": "r²SCAN", "before_relaxation": {"source": "a measured one from the Crystallography Open Database", "space_group": "R-3", "cell": {"a": 9.447, "c": 26.18}, "sites": [["Cs", "6c", 0, 0, 0.2767], ["Pb", "3a", 0, 0, 0], ["Ta", "18f", 0.0353, 0.1916, 0.545], ["Cl", "18f", 0.0244, 0.2597, 0.9361], ["Cl", "18f", 0.0414, 0.2284, 0.3927], ["Cl", "18f", 0.0623, 0.2536, 0.1661]]}}, "notes_on_the_results": {"notes": ["Through its 6 Cl, Pb shares corners with 6 Ta. Through its 5 Cl, Ta shares corners with 1 Pb and 4 Ta (Ta–Cl–Ta 71 to 72°). That count leaves out Cs.", "The relaxed crystal is itself among the listed phases, one from the Materials Project, and the Materials Project or the COD lists a sample in its space group.", "No moments survive from a start with parallel spins.", "The band gap is indirect, from the zone-boundary point k = (0, 0, 1.5) to a point near k = (0.04, 0.21, 0.72). At their nearest, the two edges' k-points lie 0.26 Å⁻¹ apart. The least direct gap lies at a point near k = (0, 0.19, 1.17). Here k is in the reciprocal axes of the conventional cell."]}, "run_times": {"relaxation_and_ground_state": ["Our DFT code, r²SCAN single point, 2 runs (27 atoms): 12 s (2×2×2 k-mesh) and 22 s (16 k-points, spin-polarised) on 4 vCPUs (AMD EPYC).", "Our DFT code, r²SCAN single point (27 atoms, 4×4×4 k-mesh): 10 s on 16 vCPUs (AMD EPYC).", "Our DFT code, r²SCAN relaxation (27 atoms, 16 k-points, 5 steps): 9 s on 16 vCPUs (AMD EPYC).", "Our DFT code, r²SCAN single point with band energies, 3 runs (27 atoms, 16 k-points): from 17 s (bands at 39 k-points) to 18 s (bands at 38 k-points) on 16 vCPUs (AMD EPYC), summing to 53 s.", "Our DFT code, r²SCAN+SOC single point with band energies, 2 runs (27 atoms, 2×2×2 k-mesh): 16 s (with a search for the band edges over many further k-points) and 22 s (bands at 9 k-points) on 16 vCPUs (AMD EPYC).", "Together these used 32 vCPU-minutes."]}}